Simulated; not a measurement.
{"formula": "La5CoZn2", "space_group": "Pbam", "property": "electric field gradients and quadrupole couplings", "method": {"name": "r²SCAN", "program": "dft", "known_error": "In our tests on 74 crystals, 83 quadrupole couplings of various elements lay typically 10% from the measured ones, and within 25% four times in five, though small ones can be far off."}, "notes": ["The gradients are for atoms at rest. Vzz is the tensor's principal value of largest size. A coupling is the size of eQVzz/h, for the isotope's tabulated quadrupole moment Q (Stone, IAEA, INDC(NDS)-0833, 2021). A site's number counts its element's sites in the structure's order.", "At La1, La2, La3 and Zn, a coarser mesh of k-points may change the gradient by up to a quarter, or by 0.04 × 10²¹ V/m² where it is small.", "The remaining notes are on the crystal's structure and ground state.", "r²SCAN puts the magnetic metals Cr, Fe and Co too low in energy beside many of their compounds, so one that has been made can seem unstable, most of all where that element is among its competing phases."], "caution": "Some of these results are doubtful; see the notes after them.", "structure": {"cell": {"a": 8.184, "b": 11.37, "c": 4.949}, "sites": [["La", "2a", 0, 0, 0], ["La", "4g", 0.1387, 0.3098, 0], ["La", "4h", 0.1761, 0.5896, 0.5], ["Co", "2c", 0, 0.5, 0], ["Zn", "4h", 0.0677, 0.8501, 0.5]], "relaxed_in": "r²SCAN", "starting_structure": "a calculated one from the Alexandria database"}, "values": {"sites": {"La1": {"Vzz_1e21_V_per_m2": -15.3, "asymmetry": 0.81, "isotope": "139La", "quadrupole_coupling_size_MHz": 76.0, "highest_NQR_line_MHz": 15.1}, "La2": {"Vzz_1e21_V_per_m2": 17.2, "asymmetry": 0.08, "isotope": "139La", "quadrupole_coupling_size_MHz": 85.4, "highest_NQR_line_MHz": 18.3}, "La3": {"Vzz_1e21_V_per_m2": 3.45, "asymmetry": 0.84, "isotope": "139La", "quadrupole_coupling_size_MHz": 17.2, "highest_NQR_line_MHz": 3.4}, "Co": {"Vzz_1e21_V_per_m2": 16.0, "asymmetry": 0.14, "Vzz_axis": "towards a neighbouring La", "isotope": "59Co", "quadrupole_coupling_size_MHz": 163, "highest_NQR_line_MHz": 34.8}, "Zn": {"Vzz_1e21_V_per_m2": 3.76, "asymmetry": 0.09, "isotope": "67Zn", "quadrupole_coupling_size_MHz": 11.1, "highest_NQR_line_MHz": 3.33}}}, "ground_state": {"method": "r²SCAN", "program": "dft", "energy_above_hull_meV_per_atom": 27, "magnetic_order": "none"}, "notes_on_the_results": {"notes": ["Among the atoms of Co, Vzz lies along 2 different directions.", "By Löwdin's projections, Co's d orbitals hold 7.95 electrons, and dxy + dx²−y² − (dxz + dyz)/2 − dz² is +0.13, with z along the axis of Vzz. These counts move charge from anions to cations, so they compare only between sites with like neighbours, and to about 0.03 electron. A positive imbalance makes Vzz more positive, but uneven p orbitals, which aren't counted, often outweigh it.", "Where the asymmetry is near 1, Vzz's sign and axis say little."]}, "run_times": {"this_property": ["r²SCAN single point with electric field gradients, 2 runs (16 atoms): 29 s (180 k-points) and 44 s (432 k-points) on 16 vCPUs (AMD EPYC).", "r²SCAN single point (16 atoms, 180 k-points): 45 s on 16 vCPUs (AMD EPYC).", "Together these used 31 vCPU-minutes."]}}